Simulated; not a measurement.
{"formula": "MnInCr4Se8", "space_group": "F-43m", "property": "magnetic moments under pressure", "method": {"name": "r²SCAN, from cells of slightly less and more volume with the shape and atoms relaxed, at 0 K", "program": "dft", "known_error": "In our tests of r²SCAN on three strongly magnetic metals, the net moment's fall with pressure was within 12% of the measured one in two of them, but three times too small in YFe₂, and in 29 crystals whose d ln m/d ln V was 1 or more, another meta-GGA found no magnetic order in half, and typically differed by a factor of two in the rest."}, "notes": ["r²SCAN can give V, Cr or Mn moments that are too large, or that the real metal lacks, and may then make it far too soft. In one test, on ten metals in which a third or more of the atoms were of those elements and had at least 1 μB, three bulk moduli were 24 to 43% below the measured ones, and the rest within 18%.", "The remaining notes are on the crystal's structure and ground state.", "Without a U, r²SCAN can turn an insulating sulfide or selenide with moments into a metal, as r²SCAN did GaV₄S₈ in our tests, though most such metals had no gap in HSE06 either.", "r²SCAN can give a metal moments that are too large, or that the real one lacks, and can choose the wrong order."], "values": {"log_moment_slope_with_log_volume": 0.37, "hydrostatic_bulk_modulus_GPa": 68.9}, "structure": {"cell": {"a": 10.8}, "sites": [["Mn", "4a", 0, 0, 0], ["In", "4c", 0.25, 0.25, 0.25], ["Cr", "16e", 0.6272, 0.6272, 0.6272], ["Se", "16e", 0.3896, 0.3896, 0.3896], ["Se", "16e", 0.8647, 0.8647, 0.8647]], "relaxed_in": "r²SCAN", "starting_structure": "a calculated one, made by putting other elements into a structure from the Materials Project or the Crystallography Open Database and relaxing it with the learned potential PET-OMat"}, "ground_state": {"method": "r²SCAN", "program": "dft", "energy_above_hull_meV_per_atom": 13, "magnetic_order": "ferromagnetic"}, "notes_on_the_results": {"notes": ["With 2% less and more volume (steps of 0.02 in ln V), and the shape and atoms relaxed, in the same magnetic order, the pressure changes by +1.44 and −1.31 GPa, which is a bulk modulus of 68.9 GPa.", "The integral of the spin density's size, which is 1.43 μB per atom, changes by −0.72% when squeezed and by +0.75% when stretched, so d ln m/d ln V is 0.37. The net moment changes by −0.007 and +0.010 μB per formula unit.", "The remaining notes are on the crystal's structure and ground state.", "The ground state's Fermi level lies about 0.7 eV above a gap of about 0.4 eV, with 1 electron between them for every 14 atoms."]}, "run_times": {"this_property": ["r²SCAN relaxation in a fixed cell, 3 runs (14 atoms, 7×7×7 k-mesh, spin-polarised, 3 steps): 27 to 34 s each on 16 vCPUs (AMD EPYC), summing to 94 s."]}}